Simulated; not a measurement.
{"formula": "Mg2PdO4", "space_group": "Imma", "property": "lattice thermal conductivity", "of": {"temperature_K": 600}, "method": {"name": "the phonons' Boltzmann equation with three-phonon, four-phonon and isotope scattering, and wave-like tunnelling between branches, on forces from r²SCAN", "program": "The DFT code, phono3py 4.13 and FourPhonon 1.3, with our own scripts for the force constants", "known_error": "In our test of r²SCAN near 300 K on 44 crystals that are bonded in three dimensions, it lay typically 13% above single crystals' measured values and 50% above polycrystals', and one in ten was off by a factor of 2."}, "notes": ["The conductivity is a mean over directions, for the perfect lattice as it is at 0 K, whether or not that survives to this temperature.", "The force constants were fitted to the forces in 100 randomly displaced supercells, with Born charges found by perturbation theory with r²SCAN.", "The strongest bonds set the cubic forces' share, which says little of a loosely held atom.", "The carriers' medians are weighted by the heat that each mode carries, and that of the free path needn't be the product of the other two. These medians follow whichever modes still carry the heat, so more scattering can raise them.", "Branches are counted from the lowest at each wavevector.", "The phonons' mesh has 630 wavevectors, and a listed mode's share of the heat is that of all its equivalent wavevectors together. The modes nearest Γ also stand for the longer waves that the mesh misses, so their shares, and those of the lowest frequencies, depend on the mesh.", "Tunnelling between branches is in the conductivity, and is left out of the shares of the heat and of the medians.", "The crystal is taken as perfectly ordered, and any mixing of its elements on one kind of site, as in a solid solution, would usually lower the conductivity, and greatly if their masses differ widely.", "An element's sites are numbered in the order in which the structure lists them.", "Wavevectors q are in the reciprocal axes of the conventional cell."], "caution": "The crystal's structure or ground state is in some doubt; see the notes after the results.", "values": {"conductivity_W_per_m_K": 17, "conductivity_by_axis_W_per_m_K": {"a": 14, "b": 23, "c": 13}, "isotopically_pure_conductivity_W_per_m_K": 17, "conductivity_in_100_nm_grains_W_per_m_K": 10, "conductivity_by_axis_within_one_100_nm_grain_W_per_m_K": {"a": 8.3, "b": 14, "c": 7.4}, "frequency_below_which_heat_is_carried_in_100_nm_grains_cm-1": {"50%": 120, "90%": 290}, "percent_of_heat_by_the_lowest_three_branches_in_100_nm_grains": 67, "lattice_thermal_diffusivity_mm2_per_s": 4.8, "isochoric_heat_capacity_MJ_per_m3_K": 3.48, "heat_carriers": {"median_free_path_nm": 52, "median_speed_km_per_s": 3.9, "median_lifetime_ps": 12, "percent_of_heat_capacity_that_carries_half_the_heat": 0.94}, "frequency_below_which_heat_is_carried_cm-1": {"50%": 89, "90%": 218}, "percent_of_heat_by_frequency_cm-1": {"0 to 50": 23, "50 to 100": 34, "100 to 150": 21, "150 to 200": 11, "200 to 250": 4, "250 to 300": 2, "300 to 350": 2, "over 350": 4}, "percent_of_heat_by_branch": {"1": 21, "2": 38, "3": 20, "4": 3, "5": 5, "6": 3, "7 to 42": 10}, "modes_that_carry_the_most_heat": [{"branch": 2, "at": "q = (0, 1/7, 0)", "equivalent_wavevectors": 2, "frequency_cm-1": 34, "speed_km_per_s": 4.3, "lifetime_ps": 140, "percent_of_heat": 2.8}, {"branch": 2, "at": "q = (0, 0, 1/5)", "equivalent_wavevectors": 2, "frequency_cm-1": 33, "speed_km_per_s": 4.1, "lifetime_ps": 150, "percent_of_heat": 2.8}, {"branch": 3, "at": "q = (0, 1/7, 0)", "equivalent_wavevectors": 2, "frequency_cm-1": 62, "speed_km_per_s": 7.8, "lifetime_ps": 40, "percent_of_heat": 2.6}, {"branch": 2, "at": "q = (1/9, 1/7, 1/5)", "equivalent_wavevectors": 8, "frequency_cm-1": 54, "speed_km_per_s": 4.3, "lifetime_ps": 44, "percent_of_heat": 2.5}, {"branch": 2, "at": "q = (1/9, 1/7, 0)", "equivalent_wavevectors": 4, "frequency_cm-1": 43, "speed_km_per_s": 4.6, "lifetime_ps": 62, "percent_of_heat": 2.2}, {"branch": 1, "at": "q = (1/9, 1/7, 0)", "equivalent_wavevectors": 4, "frequency_cm-1": 42, "speed_km_per_s": 4.1, "lifetime_ps": 71, "percent_of_heat": 2.0}, {"branch": 3, "at": "q = (1/9, 0, 0)", "equivalent_wavevectors": 2, "frequency_cm-1": 44, "speed_km_per_s": 6.9, "lifetime_ps": 51, "percent_of_heat": 1.9}, {"branch": 3, "at": "q = (1/9, 1/7, 0)", "equivalent_wavevectors": 4, "frequency_cm-1": 70, "speed_km_per_s": 7.1, "lifetime_ps": 20, "percent_of_heat": 1.7}], "heat_capacity_weighted_anharmonic_linewidth_percent_of_frequency": 1.5, "cubic_forces_at_classical_thermal_displacements_percent_of_harmonic": 21, "four_phonon_percent_of_heat_carrying_phonons_scattering": 6, "tunnelling_percent_of_conductivity": 4}, "structure": {"cell": {"a": 5.928, "b": 6.043, "c": 8.519}, "sites": [["Mg", "4c", 0.25, 0.25, 0.25], ["Mg", "4e", 0, 0.25, 0.6425], ["Pd", "4a", 0, 0, 0], ["O", "8h", 0, 0.0194, 0.2355], ["O", "8i", 0.2265, 0.25, 0.0029]], "relaxed_in": "r²SCAN", "starting_structure": "a calculated one, made by putting other elements into a structure from the Materials Project or the Crystallography Open Database and relaxing it with the learned potential PET-OMat"}, "ground_state": {"method": "r²SCAN", "program": "dft", "energy_above_hull_meV_per_atom": 17, "magnetic_order": "none"}, "notes_on_the_results": {"notes": ["The conductivity would be 7% higher without four-phonon scattering, and unchanged in the relaxation-time approximation.", "Our own correction for the longest sound waves, which phono3py's mesh samples poorly, gives 13% of the conductivity.", "The grains' walls are taken to scatter every phonon. The conductivity in grains includes 0.62 W/(m K) of tunnelling, which was calculated again with the walls' scattering added to the modes' widths. The values by axis within one grain include tunnelling.", "Tunnelling isn't calculated again for the mean values without four-phonon scattering and with one isotope of each element, but is held at 0.62 W/(m K).", "By the fitted force constants, the lowest optical mode at Γ is 175 cm⁻¹, moving the atoms mostly along c, with 71% of its kinetic energy on Pd and 23% on O (23% on O1); and the lowest mode of the waves that double the cell, at q = (1/2, 0, 1/2), is 91 cm⁻¹, with 60% of its kinetic energy on Pd, 28% on O (14% on O2 and 14% on O1) and 12% on Mg. A mode can be low because its atoms are heavy, so these shares needn't show which atom is held most loosely.", "A separate calculation of its harmonic spectrum, by frozen waves, found no imaginary mode at its own wavevectors.", "The remaining notes are on the crystal's structure and ground state.", "The crystal lies 17 meV per atom above another structure of this formula, one built by analogy with a form of Ni₂PdO₄, in space group Cmmm.", "In our tests on compounds of Rh, Ir, Pd, Pt or Au with oxygen or a halogen, so narrow a gap in r²SCAN was typically 45 to 65% narrower than HSE06's, which may itself be too wide."]}, "run_times": {"this_property": ["Drawing of randomly displaced supercells: 3 s on 4 vCPUs (AMD EPYC).", "r²SCAN single point, 88 runs: from 7 s (56 atoms, 2×2×2 k-mesh) to 38 s (70 atoms, 3×3×3 k-mesh) on 16 vCPUs (AMD EPYC), summing to 17 min.", "r²SCAN single point, 16 runs (42 atoms, 12 k-points): 18 to 23 s each on 4 vCPUs (AMD EPYC), summing to 5.3 min.", "r²SCAN DFPT permittivity and Born charges with their ground state (14 atoms, 144 k-points, further k-points of its own for the field's response): 80 s on 4 vCPUs (Intel Xeon Platinum 8488C).", "phono3py and FourPhonon, phonon Boltzmann transport with three-phonon scattering and randomly sampled four-phonon processes, after a fit of force constants to given forces (14 atoms, 630 three-phonon q-points): 4.5 min on 16 vCPUs (AMD EPYC).", "Together these used 6.1 vCPU-hours."]}}